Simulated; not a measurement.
{"property": "capture of carriers at a defect's level", "host": "wurtzite GaN", "formula": "GaN", "space_group": "P6_3mc", "defect": "Li on a site of Ga next to Li on a site of Ga", "symbol": "Li_Ga–Li_Ga", "level": "(0/-1)", "series": ["Capture at the levels of Li_Ga–Li_Ga in wurtzite GaN", "Capture at the (0/-1) level of Li_Ga in wurtzite GaN, alone and with a neighbouring defect"], "method": "Every value is calculated by DFT, and not measured, in our plane-wave PAW DFT code. Each is under its method's name: the screened hybrid HSE06; DD-r²SCAN, which is r²SCAN with a share of 1/ε∞ = 0.184 of unscreened exact exchange; the middle-range hybrid HISS; or plain r²SCAN, whose gap is too narrow. The cell has 156 sites, on r²SCAN's lattice, with one mean-value k-point and smooth cutoffs centred on 480 eV (HSE06 and HISS) and 510 eV (DD-r²SCAN and r²SCAN). Each charge's start came from a search of many sites, shapes and spins in r²SCAN and HSE06, on an earlier build. HSE06 relaxed those starts. To find two states that a downhill path joins, one charge's structure is then given the other charge and relaxed. Each method relaxed both states at those spins, and followed each along the line through the minima, with closed shells kept unpolarised. Lower electronic states were searched for at both minima's structures, and not at the other points. The points take a looser SCF tolerance than the default, which moved a test's energy by under 0.2 meV. Where the carrier leaves its orbital on the defect, the difference of the two curves is extended as a straight line. Levels have Kumagai and Oba's correction (Phys. Rev. B 89, 195205), and count from that method's own band edges. The ions beyond the cell are added, as a second vibration that a point charge displaces, to the relaxation energies, Huang–Rhys factors, light, barriers and cross-sections. Cross-sections follow Alkauskas, Yan and Van de Walle (Phys. Rev. B 90, 075202), on each method's anharmonic curves. All take HSE06's electron–phonon coupling with the bands within 26 meV of the edge, uncorrected for the cell's charge, and a point charge's Sommerfeld factor at HSE06's harmonic mean mass. That analysis is by our own code. There is no spin–orbit coupling, dispersion term, vibrational entropy or narrowing of the gap by vibrations.", "lab_check": {"result": "This kind missed most of the marks that were set before it was compared with measurements. Only its levels passed. The figures are HSE06's, mostly for Si, Ge and GaN, and no gate oxide or silicon nitride was checked.", "levels": "Passed in HSE06 and DD-r²SCAN, and missed in the other two. 55 of 57 were found, and missed by 0.13 eV on average (10% of the gap), and by up to 0.67. DD-r²SCAN's missed by 0.13, HISS's by 0.18 and r²SCAN's by 0.28. Differences within a host missed by 0.14 eV, which is 90% of their mean size, though those over 0.2 eV had the right sign in 93% of pairs. The only three in oxides (Ga₂O₃ and ZnO) were all about 0.4 eV too shallow (34 to 71% of their depth). HSE06's gaps of GaN and AlN are 8% too narrow, and the other hybrids' 5 to 16% too wide. Oxides' gaps may be further off.", "relaxation_energies": "Missed. 20 were too large by 0.17 eV on average (53% of the measured mean), as an offset and not a factor, and the other hybrids' were larger still. In GaN about 0.07 eV of that comes from how the measured ones are defined. Changes within a host were good to 28%, and those over 0.1 eV had the right sign in 96% of pairs. Ten phonon energies were 37% too low, largely as they leave out the ions beyond the cell.", "light": "Missed. All 16 energies were too low, by 0.45 eV on average (17%; DD-r²SCAN's missed by 12% and HISS's by 11%) and by up to 1.3 in ZnO, though changes over 0.2 eV within a host all had the right sign. Ten widths in GaN were within 11% on average, but their order was unreliable.", "cross_sections": "Missed badly. 30 of 44 got a value. The 16 that release under three times their relaxation energy were off by a median factor of 10, and by up to 10⁵. The other 14 were off by a median factor of about 6,000, and by up to 10¹⁰ or more, nearly all too low, as were all 7 at attractive centres.", "barriers": "Missed. The cross-sections' own had a value for only 11, which missed by 0.02 eV on average, or as much as their size. Of the 16 classical barriers on the curves, 8 were under 0.1 eV, and the rest were 0.12 to 2.3 eV. So a high barrier or a small cross-section here doesn't show that the real capture is slow."}, "known_error": "A random sample, of 69 levels of 25 defects, was repeated in HSE06 in a cell about twice as large, at one k-point. In gaps over 2 eV the levels moved by 0.3% of the gap on average, the relaxation energies by 1.5% of their mean and the barriers by 5% of theirs. In narrower gaps those were 1.3%, 7% and 27%, the last mostly in a few cases. Cross-sections typically moved under twofold, but at worst by over 10⁵ (in Ge). By the later, fuller set of those repeats, about one in nine distances between the minima, and one in seven Huang–Rhys factors, moved by 10% or more. Searching 26 crossings in all coordinates changed their barriers by about 20% of their mean, and lowered 5 by over 0.1 eV. In a small cell, VASP's HSE06 repeated 172 sums of the two relaxation energies to 0.3% of their mean in the wider gaps, and to 0.5% in the narrower. In one more it ended in another electronic state, and was 55% higher. A barrier that rests on an extended curve is rough. Searching 61 defects again, with three times the random moves, found a lower state at 7 of their 183 stable charges (4%).", "definitions": "Q is the mass-weighted distance along the straight line from the higher charge's minimum (x = 0) to the lower's (x = 1). A charge's relaxation energy is its energy at the other's structure above its own minimum. Its phonon energy is from the cell's curvature along Q about that minimum, and its Huang–Rhys factor counts the phonons in its relaxation. A barrier on the curves is the least classical energy at which the two states meet, with the carrier at its band's edge. Tunnelling or a crossing off the line can make a real activation energy far lower, and a repulsive centre's field adds to it. Marcus's is (released − λ)²/4λ, for the mean relaxation energy λ, where the two are within twofold. A capture is inverted if it releases more than the final charge's relaxation energy. Light's energies are vertical ones, between the level and that band's edge. They're given where they lie in the gap and both charges keep the carrier on the defect, and don't show that it glows. A width is at half height, for a Gaussian. It takes one vibration along the line for all those in the cell, and so is narrower than they would give wherever soft and stiff ones both take part. A cross-section is for direct capture by many phonons alone, into one final structure, and is the coefficient over √(3kT/m), with the density-of-states mass. It leaves out capture through excited or hydrogen-like states, other vibrations, Auger capture and light, so a real one can be far larger. The carrier is taken to be in its band, though many oxides trap holes by themselves. A host's atom between the sites, with an empty site beside it, has sometimes just swung aside by about 1 Å, with its bonds whole. A small v is a vacancy.", "notes_with_values_in_HSE06_unless_they_name_another_method": ["Some of these results are doubtful; see the notes after them."], "band_gap_eV": {"HSE06": 3.21, "DD-r²SCAN": 3.69, "HISS": 4.06, "r²SCAN": 2.36}, "level_above_valence_band_eV": {"HSE06": 1.3, "DD-r²SCAN": 1.42, "HISS": 1.6, "r²SCAN": 0.71}, "distance_between_the_minima_u½Å": {"HSE06": 2.1, "DD-r²SCAN": 2.08, "HISS": 2.12, "r²SCAN": 1.96}, "longest_move_of_an_atom_Å": {"HSE06": 0.19, "DD-r²SCAN": 0.18, "HISS": 0.17, "r²SCAN": 0.21}, "part_of_each_relaxation_energy_from_ions_beyond_the_cell_eV": 0.14, "states": [{"charge": 0, "net_spin_μB": 0, "structure_in_HSE06": "One N lies between the sites, with 1 N at 1.24 Å, 1 Li at 2.10 Å and 2 Ga at 2.10 Å. One N lies between the sites, with 1 N at 1.24 Å, 2 Ga at 2.10 to 2.11 Å and 1 Li at 2.23 Å. One Li lies 0.32 Å from a 4-fold site of Ga, with 3 N at 1.93 to 1.94 Å. One Li lies 0.49 Å from a 4-fold site of Ga, with 4 N at 1.85 to 2.23 Å. A 4-fold site of N is empty, 1.10 Å from the N, 2.27 Å from the N and 2.27 Å from the Li. A 4-fold site of N is empty, 2.27 Å from the N, 1.10 Å from the N and 5.20 Å from the Li. The two empty sites are 3.18 Å apart.", "relaxation_energy_eV": {"HSE06": 0.94, "DD-r²SCAN": 0.95, "HISS": 1.1, "r²SCAN": 0.66}, "phonon_energy_meV": {"HSE06": 42, "DD-r²SCAN": 43, "HISS": 44, "r²SCAN": 39}, "Huang_Rhys_factor": {"HSE06": 21.0, "DD-r²SCAN": 20.0, "HISS": 23.0, "r²SCAN": 15.0}}, {"charge": -1, "net_spin_μB": 1, "structure_in_HSE06": "One N lies between the sites, with 1 N at 1.37 Å, 1 Li at 1.98 Å and 2 Ga at 2.00 to 2.01 Å. One Li lies on a 4-fold site of Ga, with 3 N at 1.94 to 1.95 Å. One Li lies 0.35 Å from a 4-fold site of Ga, with 4 N at 1.89 to 2.04 Å. A 4-fold site of N is empty, 1.03 Å from the N, 2.21 Å from the Li and 2.10 Å from the Li. Of the host's other atoms, these have drawn apart: Ga–N from 1.95 to 3.27 Å.", "relaxation_energy_eV": {"HSE06": 1.04, "DD-r²SCAN": 1.06, "HISS": 1.15, "r²SCAN": 0.89}, "phonon_energy_meV": {"HSE06": 41, "DD-r²SCAN": 42, "HISS": 43, "r²SCAN": 40}, "Huang_Rhys_factor": {"HSE06": 23.0, "DD-r²SCAN": 24.0, "HISS": 25.0, "r²SCAN": 20.0}}], "electron_capture": {"reaction": "Li_Ga–Li_Ga(0) + e⁻ → Li_Ga–Li_Ga(-1)", "centre": "neutral", "energy_released_eV": {"HSE06": 1.91, "DD-r²SCAN": 2.27, "HISS": 2.46, "r²SCAN": 1.65}, "barrier_rests_on_an_extended_curve_in": "DD-r²SCAN", "Marcus's_barrier_eV": {"HSE06": 0.22, "DD-r²SCAN": 0.4, "HISS": 0.4, "r²SCAN": 0.25}, "emitted_light_eV": {"HSE06": 0.88, "DD-r²SCAN": 1.21, "HISS": 1.31, "r²SCAN": 0.76}, "its_width_at_0_K_eV": {"HSE06": 0.53, "DD-r²SCAN": 0.54, "HISS": 0.56, "r²SCAN": 0.5}, "absorbed_light_that_frees_the_carrier_eV": {"HSE06": 2.86, "DD-r²SCAN": 3.22, "HISS": 3.57, "r²SCAN": 2.31}, "direct_multiphonon_cross_section_at_300_K_cm²": {"HSE06": 3.8e-17, "DD-r²SCAN": 9.6e-19, "HISS": 4.4e-19, "r²SCAN": 8.3e-17}, "its_range_among_the_hybrids_in_decades": 1.9, "in_HSE06": {"coupling_eV_per_u½Å": 0.029, "coupling_taken_at": "Li_Ga–Li_Ga(-1)", "Sommerfeld_factor_at_300_K": 1.0, "coefficient_at_300_K_cm³_per_s": 1e-09, "cross_section_cm²": {"150 K": 2.1e-17, "450 K": 7.6e-17}, "its_activation_energy_near_300_K_eV": 0.04}}, "hole_capture": {"reaction": "Li_Ga–Li_Ga(-1) + h⁺ → Li_Ga–Li_Ga(0)", "centre": "attractive", "energy_released_eV": {"HSE06": 1.3, "DD-r²SCAN": 1.42, "HISS": 1.6, "r²SCAN": 0.71}, "barrier_on_the_curves_eV": {"HSE06": 0.05, "DD-r²SCAN": 0.09, "HISS": 0.07, "r²SCAN": 0.0}, "Marcus's_barrier_eV": {"HSE06": 0.02, "DD-r²SCAN": 0.04, "HISS": 0.05, "r²SCAN": 0.0}, "emitted_light_eV": {"HSE06": 0.35, "DD-r²SCAN": 0.47, "HISS": 0.49, "r²SCAN": 0.05}, "absorbed_light_that_frees_the_carrier_eV": {"HSE06": 2.33, "DD-r²SCAN": 2.48, "HISS": 2.75, "r²SCAN": 1.6}, "doubts_on_the_cross_section": "An attractive centre often captures much faster through its hydrogen-like states.", "direct_multiphonon_cross_section_at_300_K_cm²": {"HSE06": 4.2e-15, "DD-r²SCAN": 1.8e-15, "HISS": 2.3e-15, "r²SCAN": 1.3e-14}, "its_range_among_the_hybrids_in_decades": 0.4, "in_HSE06": {"coupling_eV_per_u½Å": 0.0085, "coupling_taken_at": "Li_Ga–Li_Ga(0)", "Sommerfeld_factor_at_300_K": 12.0, "coefficient_at_300_K_cm³_per_s": 4.3e-08, "cross_section_cm²": {"150 K": 6.7e-15, "450 K": 3.4e-15}, "its_activation_energy_near_300_K_eV": -0.01}}, "agreement_between_methods": {"the_level_lies": {"in the gap's lower half": "HSE06, DD-r²SCAN, HISS and r²SCAN"}, "the_lower_barrier_on_the_curves_is": {"the hole's": "HSE06, DD-r²SCAN, HISS and r²SCAN"}, "the_electron's_capture_is": {"inverted": "HSE06, DD-r²SCAN, HISS and r²SCAN"}, "the_hole's_capture_is": {"inverted": "HSE06, DD-r²SCAN, HISS and r²SCAN"}, "range_of_λ_among_the_hybrids_as_percent_of_its_mean": 13}, "atoms_in_HSE06": {"orbital_that_takes_the_carrier": "By Löwdin's projections at x = 0.5 and one k-point, which can make like atoms differ, it has 39% on N2 (mostly p) and 39% on N1 (mostly p), and 2% on the half of the atoms that is furthest from the defect.", "bonds_and_near_distances_that_change_most_Å_from_0_to_-1": ["N2–Li2 2.233 → 2.044", "N1–N2 1.242 → 1.367", "N1–Li2 2.103 → 1.982", "N2–Ga4 2.106 → 1.999", "Ga1–N2 2.100 → 1.999", "N1–Ga2 2.101 → 2.003"], "columns": "atom | place at x = 0, in Å from the defect's middle | move to x = 1, in Å | moments at x = 0 and 1, in μB | Bader charges likewise", "nearest_atoms": ["Li1 | -2.83 0.82 0.58 | 0.06 -0.02 -0.01 | 0.00 0.00 | 0.87 0.87", "Li2 | 0.37 1.02 0.71 | 0.16 -0.08 -0.05 | 0.00 0.03 | 0.87 0.86", "N1 | -0.01 -0.67 -0.48 | -0.04 0.06 0.06 | 0.00 0.40 | -0.65 -0.91", "N2 | 1.23 -0.66 -0.48 | 0.08 0.05 0.06 | 0.00 0.37 | -0.63 -0.93", "N3 | 0.62 2.60 -0.22 | 0.00 0.01 0.00 | 0.00 0.00 | -1.77 -1.76", "N4 | 0.62 0.67 2.52 | 0.00 0.01 0.01 | 0.00 0.01 | -1.77 -1.76", "N5 | -4.21 -0.29 -0.19 | 0.01 0.00 0.00 | 0.00 0.00 | -1.75 -1.75", "N6 | -2.55 2.58 -0.19 | 0.00 0.00 0.00 | 0.00 0.00 | -1.75 -1.75", "N7 | -2.55 0.65 2.49 | -0.01 0.00 0.00 | 0.00 0.00 | -1.75 -1.75", "Ga1 | 2.12 -0.22 -2.33 | -0.03 -0.03 0.10 | 0.00 0.02 | 1.66 1.67", "Ga2 | -0.91 -2.27 0.53 | 0.03 0.08 -0.04 | 0.00 0.02 | 1.65 1.67", "Ga3 | -0.92 -0.21 -2.32 | 0.04 -0.03 0.11 | 0.00 0.02 | 1.66 1.67", "Ga4 | 2.12 -2.29 0.53 | -0.02 0.08 -0.04 | 0.00 0.02 | 1.64 1.66", "Ga5 | 4.11 0.87 0.61 | -0.04 -0.02 -0.01 | 0.00 0.01 | 1.59 1.59"]}, "curves_in_HSE06": {"columns": "x | Q in u½Å | the cell's energy in eV above its own minimum, of Li_Ga–Li_Ga(0) | of Li_Ga–Li_Ga(-1). Brackets mark a point that the curve leaves out, as one charge's electrons are changing their state there or before it, and a dash one that wasn't obtained.", "points": ["-1.52 | -3.19 | 2.631 | –", "-1.15 | -2.42 | 1.423 | (3.916)", "-0.78 | -1.64 | 0.619 | (2.807)", "-0.40 | -0.84 | 0.154 | 1.754", "0.00 | 0.00 | 0.000 | 0.892", "0.25 | 0.53 | 0.056 | 0.500", "0.50 | 1.05 | 0.216 | 0.221", "0.75 | 1.58 | 0.469 | 0.055", "1.00 | 2.10 | 0.801 | 0.000", "1.40 | 2.94 | 1.428 | 0.139", "1.83 | 3.85 | (2.124) | 0.598", "2.27 | 4.78 | (2.810) | 1.393", "2.75 | 5.78 | – | 2.443"]}, "host_crystal": {"primitive_cell_Å": ["3.1839 0.0000 0.0000", "-1.5920 2.7574 0.0000", "0.0000 0.0000 5.1846"], "supercell_matrix": [[3, -1, 1], [-2, -3, 2], [1, -2, -2]], "nearest_image_Å": 12.6, "means_over_directions_in_r²SCAN": {"optical_permittivity": 5.43, "static_permittivity": 9.95, "mean_longitudinal_optical_phonon_meV": 91}, "masses_of_one_band_and_valley_in_HSE06": {"electron": {"density_of_states": 0.2, "harmonic_mean": 0.2}, "hole": {"density_of_states": 1.4, "harmonic_mean": 0.51}}}, "notes_on_the_results": {"notes_with_values_in_HSE06_unless_they_name_another_method": ["At the other charge's structure Li_Ga–Li_Ga(0) has a lower electronic state than the one whose values are given: by 0.07 eV in r²SCAN (net spin 0 μB)."]}, "run_times": ["HSE06 relaxation and search for lower electronic states in our DFT code, 3 runs (156 atoms): 28 to 32 s each on one H100.", "HSE06 in our DFT code: both charges' relaxations, the points of both curves, and the searches for lower electronic states (156 atoms): 204 s on one H100.", "HSE06 relaxation of the perfect supercell, and band edges in the primitive cell, in our DFT code (156 atoms): 19 s on one H200.", "HSE06 electron–phonon couplings with the band edges in our DFT code (156 atoms): 141 s on one H100.", "DD-r²SCAN in our DFT code: both charges' relaxations, the points of both curves, and the searches for lower electronic states (156 atoms): 309 s on one H100.", "DD-r²SCAN relaxation of the perfect supercell, and band edges in the primitive cell, in our DFT code (156 atoms): 17 s on one H200.", "HISS in our DFT code: both charges' relaxations, the points of both curves, and the searches for lower electronic states (156 atoms): 371 s on one H100.", "HISS relaxation of the perfect supercell, and band edges in the primitive cell, in our DFT code (156 atoms): 28 s on one H200.", "r²SCAN in our DFT code: both charges' relaxations, the points of both curves, and the searches for lower electronic states (156 atoms): 1,058 s on 32 vCPUs (Intel Xeon 6975P-C).", "r²SCAN relaxation of the perfect supercell, and band edges in the primitive cell, in our DFT code (156 atoms): 12 s on one H200."]}